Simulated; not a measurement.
{"formula": "Y3BiO6", "space_group": "R-3", "property": "refractive index and optical absorption", "method": {"name": "r²SCAN by independent particles, moved to HSE06's gap, without excitons, local fields, phonons or spin–orbit coupling", "program": "dft", "known_error": "In our tests on 54 crystals with direct gaps over 1.2 eV, it missed the refractive index measured below the gap by 3% on average, while Abbe numbers were about a quarter too high, and absorption near the edge was often only half the measured."}, "notes": ["If p, d or f levels of Bi form a band edge, spin–orbit coupling mixes them, which can brighten a weak or forbidden transition, though not one that parity forbids, and can shrink the spread between polarisations.", "The onsets share the error of HSE06's gap. In our tests on 56 compounds of Tl, Pb or Bi, HSE06 without spin–orbit coupling missed the measured gap by 0.5 eV on average, and was usually too wide.", "Coordinates of k are in the reciprocal axes of the conventional cell.", "The remaining notes are on the crystal's structure and ground state.", "With spin–orbit coupling a gap in r²SCAN is usually too narrow, so it needn't be nearer the real one than the gap without."], "caution": "Some of these results are doubtful; see the notes after them.", "values": {"refractive_index_at_long_wavelengths": 2.07, "electronic_permittivity": 4.28, "refractive_index_at_589_nm": 2.13, "refractive_index_at_589_nm_by_polarisation": {"across c": 2.13, "along c": 2.12}, "birefringence_at_long_wavelengths": 0.004, "birefringence_at_589_nm": 0.009, "abbe_number": 25, "onset_of_direct_absorption_at_1_per_μm_eV": 3.87, "onset_above_band_gap_eV": 0.02, "onset_of_direct_absorption_at_10_per_μm_eV": 4.37, "direct_absorption_at_589_nm_per_μm": 0, "efficiency_of_an_ideal_solar_cell_0.5_μm_thick_by_direct_absorption_percent": 0.1}, "structure": {"cell": {"a": 9.685, "c": 11.482}, "sites": [["Y", "18f", 0.0384, 0.2647, 0.2102], ["Bi", "3a", 0, 0, 0], ["Bi", "3b", 0, 0, 0.5], ["O", "18f", 0.023, 0.2253, 0.4017], ["O", "18f", 0.028, 0.1892, 0.8623]], "relaxed_in": "r²SCAN", "starting_structure": "a calculated one from the Alexandria database"}, "ground_state": {"method": "r²SCAN", "program": "dft", "energy_above_hull_meV_per_atom": 90, "magnetic_order": "none"}, "notes_on_the_results": {"notes": ["Every transition is moved up by 0.69 eV, which makes the least direct gap 3.86 eV, as in HSE06. That is also its band gap, to within 0.02 eV.", "The transition across r²SCAN's least direct gap, at the zone-boundary point k = (0.5, 0.5, 0), is weak: its Kane energy 2|p|²/m is 0.23 eV, as a mean over polarisations (0.33 across c and 0.03 along c). The first transition at that point whose mean Kane energy is 1 eV or more lies 2.22 eV higher.", "Some polarisation reaches 1 per μm at 3.86 eV, and at 4.34 eV all of them do, a spread of 0.48 eV. By axis, it is first reached at 3.86 eV across c and 4.34 eV along c. In between, the strongest absorption falls back to 1.7 per μm, at 4.14 eV.", "Up to 11 eV, the mean ε₂, smoothed, has peaks of 2.2 at 4.6 eV and 6.4 at 7.6 eV.", "Spin–orbit coupling, which is left out, narrows the least direct gap by 0.45 eV, and may move the onsets by as much.", "The remaining notes are on the crystal's structure and ground state.", "Without spin–orbit coupling, a wide gap in r²SCAN of an oxide of Bi is typically within about 10% of the measured edge of absorption."]}, "run_times": {"this_property": ["HSE06 single point with band energies (20 atoms, 3×3×3 k-mesh, bands at 2 k-points): 17 s on 16 vCPUs (AMD EPYC).", "r²SCAN single point with independent-particle optics, 2 runs (20 atoms, 54 k-points): 17 s (1 k-point for the optics, 63 empty bands) and 7.8 min (95 empty bands) on 4 vCPUs (AMD EPYC).", "Together these used 37 vCPU-minutes."]}}